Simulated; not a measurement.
{"formula": "NbV2Al", "space_group": "Fm-3m", "property": "magnetic ordering temperature, exchange couplings and magnons", "method": {"name": "r²SCAN linear response, with a classical Monte Carlo", "program": "The DFT code and UppASD 6.0.2", "known_error": "On insulators it came within a fifth of the measured ordering temperature for 10 of 16 in our first test, but within a quarter for only 3 of 11 in a second, where it gave 0.5 to 5 times the measured one."}, "notes": ["The spins are turned slightly, with all the electrons free to relax, and the energy is mapped on E = −Σ J e·e over pairs of unit vectors, so a positive J favours parallel spins.", "The response is on a k-mesh of 343 points, with 52 empty bands and a smearing of 0.05 eV.", "The Curie–Weiss temperature is much rougher than an ordering temperature, and can have the wrong sign where couplings compete.", "A coupling's neighbours are the number of such pairs that an atom of its first site has, on average.", "With the same couplings, quantum spins S would have mean-field and Curie–Weiss temperatures (S + 1)/S times as large as these classical ones.", "The remaining notes are on the crystal's structure and ground state.", "In an intermetallic compound, boride, carbide or silicide of a transition metal, the gap in r²SCAN can be too wide as well as too narrow.", "r²SCAN can choose the wrong magnetic order, or give one to a crystal that really has none."], "caution": "Some of these results are doubtful; see the notes after them.", "values": {"neel_temperature_K": 2910, "mean_field_temperature_K": 3590, "curie_weiss_temperature_K": -2060, "model_keeps_the_order": true, "magnon_bandwidth_meV": 996, "fastest_magnon_speed_km_per_s": 250, "mean_spins_with_what_they_induce_μB": {"V": 2.08}, "chief_couplings": [{"pair": "V–V", "distance_Å": 3.14, "neighbours": 6, "spins": "opposed", "J_meV": -92.2}, {"pair": "V–V", "distance_Å": 4.44, "neighbours": 12, "spins": "parallel", "J_meV": 21.3}, {"pair": "V–V", "distance_Å": 5.44, "neighbours": 4, "spins": "opposed", "J_meV": -43.9}, {"pair": "V–V", "distance_Å": 5.44, "neighbours": 4, "spins": "opposed", "J_meV": -16.4}, {"pair": "V–V", "distance_Å": 6.28, "neighbours": 6, "spins": "parallel", "J_meV": -4.7}, {"pair": "V–V", "distance_Å": 7.02, "neighbours": 24, "spins": "opposed", "J_meV": 2.8}, {"pair": "V–V", "distance_Å": 7.69, "neighbours": 24, "spins": "parallel", "J_meV": -1.5}]}, "structure": {"cell": {"a": 6.282}, "sites": [["Nb", "4a", 0, 0, 0], ["V", "8c", 0.25, 0.25, 0.25], ["Al", "4b", 0.5, 0.5, 0.5]], "relaxed_in": "r²SCAN", "starting_structure": "a calculated one from the Alexandria database"}, "ground_state": {"method": "r²SCAN", "program": "dft", "energy_above_hull_meV_per_atom": 0, "magnetic_order": "antiferromagnetic"}, "notes_on_the_results": {"notes": ["Its ordering temperature is far above any that has been measured, so it is probably much too high.", "In this calculation it is an insulator.", "All of one atom's couplings add up to: V +929 meV. In such a sum each counts as positive where it favours this order. The model fades them out between 7 and 14 Å, and each sum is of the faded ones, though the chief couplings are given whole. In the model, parallel spins lie 731 meV per spin above this order, with the structure held.", "In the model this order is stable against every small turn, so no spiral, canting or other order lies lower.", "The magnons are from linear spin-wave theory without anisotropy. The highest magnons lie above this calculation's gap of about 0.75 eV, though the theory assumes that they lie far below the electrons' own excitations. So their bandwidth may be far too high."]}, "run_times": {"this_property": ["r²SCAN single point (4 atoms, 6×6×6 k-mesh, spin-polarised, light settings): 5 s on 4 vCPUs (AMD EPYC).", "r²SCAN single point with exchange couplings (4 atoms, 7×7×7 k-mesh, spin-polarised): 51 s on 4 vCPUs (AMD EPYC).", "UppASD, classical Heisenberg Monte Carlo temperature scan with the model's ground state and spin waves (2 spins and 364 couplings per cell, supercells of some thousands of spins): 35 s on 16 vCPUs (AMD EPYC).", "Together these used 13 vCPU-minutes."]}}